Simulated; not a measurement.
{"formula": "Y2InN", "space_group": "Cmcm", "property": "optical response and colour of a metal", "method": {"name": "r²SCAN", "program": "dft", "known_error": "In our tests on 21 metals, its reflectance near 633 nm missed the measured one by 4 percentage points in the median, but by 19 to 28 in copper, TiN and AuAl₂, and in an earlier test by 38 in VN."}, "notes": ["The spectrum is that of independent particles, without local fields or spin–orbit coupling. The free electrons' damping isn't calculated, but taken as 0.1 eV. The transitions between bands are smeared by 0.1 eV, and their lifetimes, which would smooth peaks and dips, are left out.", "A reflectance is a flat surface's at normal incidence, and the colour is that of its mirror reflection in daylight. They and ε are means over polarisations. The film is free-standing and has that mean ε, and the sunlight is AM1.5G. The sphere is far smaller than the wavelength, and a value for a range is a mean over photon energy.", "These are the figures of the magnetic order that is given, and can change much with that order. The plasma energy and colour can be far off if the moments are false.", "The lowest plasmon is taken as the first energy at which ε₁ rises through zero with an ε₂ under 2, or under 5 if that zero is sharp. The strongest peak of energy loss can lie far higher. Over 8 eV ε₁ often grazes zero, so the plasmon can be many eV wide, and another zero could have counted. Its energy hasn't been tested against measurement.", "The remaining notes are on the crystal's structure and ground state.", "r²SCAN can give a metal moments that are too large, or that the real one lacks, and can choose the wrong order."], "caution": "The crystal's structure or ground state is in some doubt; see the notes after the results.", "values": {"unscreened_plasma_energy_of_free_electrons_eV": 3.42, "least_unscreened_plasma_energy_over_polarisations_eV": 2.4, "polarisation_of_plasmon_and_onset": "along a", "lowest_plasmon_eV": 12.66, "interband_onset_eV": null, "reflectance_percent": {"450 nm": 44, "550 nm": 44, "633 nm": 45, "650 nm": 46}, "permittivity_at_633_nm": {"ε1": 5.6, "ε2": 13}, "interband_ε2": {"0.5 eV": 18, "0.75 eV": 17, "1 eV": 16, "1.25 eV": 13, "1.5 eV": 14, "2 eV": 13, "3 eV": 12, "5 eV": 7.4}, "colour_CIELAB": {"L*": 73, "a*": -1, "b*": 0, "C*": 1}, "sunlight_absorbed_by_an_opaque_piece_percent": 52, "daylight_through_a_10_nm_film_percent": 30, "width_of_hyperbolic_range_eV": 0.0, "absorption_of_a_small_sphere_in_water_um2_per_um3": {"400 to 700 nm": 17, "700 to 1350 nm": 6.7}, "mean_interband_ε2_from_800_to_2500_nm": 15}, "structure": {"cell": {"a": 3.535, "b": 19.253, "c": 4.822}, "sites": [["Y", "4c", 0, 0.114, 0.25], ["Y", "4c", 0, 0.288, 0.25], ["In", "4c", 0, 0.4573, 0.25], ["N", "4c", 0, 0.7007, 0.25]], "relaxed_in": "r²SCAN", "starting_structure": "a calculated one from the Alexandria database"}, "ground_state": {"method": "r²SCAN", "program": "dft", "energy_above_hull_meV_per_atom": 76, "magnetic_order": "ferromagnetic", "kind_of_order_is_decided_in_this_method": false}, "notes_on_the_results": {"notes": ["The free electrons' plasma energy is 3.42 eV (4.8 along a, 2.4 along b and 2.5 along c). The plasmon is given for light polarised along a, where the crystal conducts best. That polarisation's ε₁ first rises through zero at 1.48 eV, but with an ε₂ of 13 that is too damped to count as a plasmon. The lowest zero that is sharp, or has little loss, is the plasmon at 12.66 eV.", "Up to 8 eV, the mean ε₂ of the transitions between bands has a local peak of 16 at 2.5 eV. For light polarised along a, the ε₂ of the transitions between bands is already over 1 at 0.3 eV, the lowest energy that is looked at, so no onset is given. A clear window, in which it stays under 1 just above the plasmon, is looked for only where the plasmon lies under 5 eV.", "At 633 nm, by axis, ε is −2.8 + 11i along a, 7.3 + 13i along b and 12 + 16i along c. Depending on the polarisation, it reflects 50% along a, 41% along b and 45% along c, a contrast of 8 points by the unrounded values.", "The absorption of a small sphere of it in water has no strong, clear peak between 0.5 and 5 eV, but rises to 65 μm² per μm³ by 5 eV. The sphere's plasmon needs ε₁ near −3.5 and a small ε₂.", "From 2.68 eV to 5.02 eV, ε₁ is negative for one polarisation and positive for another, and that is the widest of several such stretches. But to count as hyperbolic it has to be larger in size than ε₂ in both, and no such range is 0.05 eV wide. Within that stretch it comes nearest at 3.37 eV, where ε is 2.2 + 6.7i along a, 1.4 + 9.7i along b and −3.5 + 11i along c.", "The remaining notes are on the crystal's structure and ground state.", "The magnetic order is undecided, since a rougher run with opposed spins, which are slight within the atomic spheres, ended near or below parallel spins and wasn't followed up."]}, "run_times": {"this_property": ["r²SCAN single point with independent-particle optics (8 atoms, 560 k-points, 68 empty bands, spin-polarised): 11 min on 16 vCPUs (AMD EPYC)."]}}